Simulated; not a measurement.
{"formula": "EuWF6", "space_group": "C2/m", "property": "plasma frequency and Fermi velocity", "method": {"name": "r²SCAN+U (U = 3 eV on W)", "program": "The DFT code and BoltzTraP2 26.3.1", "known_error": "In our tests on 28 metals, its plasma frequencies missed the measured ones by 13% in the median and were mostly too high, most of all in the magnets Fe and FeSn, at 1.7 and 2.6 times the measured."}, "notes": ["BoltzTraP2 interpolated the bands from 468 irreducible k-points. The sums over the Fermi surface are at 300 K, without spin–orbit coupling. The plasma frequency is Drude's, unscreened. All electrons are taken to have one mean free path λ, which isn't calculated. Correlations that make electrons heavier are left out.", "These figures depend on the U, and this method can leave a real Mott insulator metallic.", "These are the figures of the magnetic order that is given, and can change much with that order.", "The remaining notes are on the crystal's structure and ground state.", "r²SCAN can make the volume of a compound of divalent Eu 5% too small.", "The magnetic orders were compared without spin–orbit coupling, which is strong on W, and can change which is lowest.", "r²SCAN+U can choose the wrong magnetic order, or give one to a crystal that really has none.", "With a U, an order of the d orbitals can distort a crystal far more than it really does."], "caution": "Some of these results are doubtful; see the notes after them.", "structure": {"cell": {"a": 10.576, "b": 6.114, "c": 6.11, "beta": 125.19}, "sites": [["Eu", "2a", 0, 0, 0], ["W", "2d", 0, 0.5, 0.5], ["F", "4i", 0.2662, 0, 0.3126], ["F", "8j", 0.0243, 0.2691, 0.7521]], "relaxed_in": "r²SCAN+U (U = 3 eV on W)", "starting_structure": "a calculated one, made by putting other elements into a structure from the Materials Project or the Crystallography Open Database and relaxing it with the learned potential PET-OMat"}, "values": {"plasma_frequency_eV": 0.5, "rms_fermi_velocity_1e5_m_per_s": 0.49, "resistivity_times_mean_free_path_1e-16_ohm_m2": 115, "lowest_plasma_frequency_eV": 0.14, "highest_plasma_frequency_eV": 0.61, "resistivity_times_mean_free_path_along_best_axis_1e-16_ohm_m2": 80.1, "resistivity_times_mean_free_path_along_worst_axis_1e-16_ohm_m2": 573}, "ground_state": {"method": "r²SCAN+U", "program": "dft", "energy_above_hull_meV_per_atom": 46, "magnetic_order": "antiferromagnetic"}, "notes_on_the_results": {"notes": ["The plasma frequency is 0.61 eV along c, 0.60 along b and 0.14 normal to the bc plane, with a root mean square of 0.50. On their own k-mesh, these sums have 0.78 states per eV and atom at the Fermi level.", "The resistivity times λ is 80.1 × 10⁻¹⁶ Ω m² along b, 84.7 along c and 573 normal to the bc plane, with a harmonic mean of 115.", "A plasma frequency under 0.2 eV may be mostly the k-mesh's noise.", "r²SCAN+U puts europium's filled 4f states too high, so the real crystal may be a semiconductor, with no Fermi surface.", "The remaining notes are on the crystal's structure and ground state.", "The crystal's relaxation began in space group Fm-3m with 8 atoms in the primitive cell, and didn't keep that symmetry.", "r²SCAN puts europium's filled 4f states too high, which often closes a gap. In that functional the crystal's electrons nearly fill whole bands, so the real one may well be a semiconductor."]}, "run_times": {"this_property": ["r²SCAN+U single point with band energies, 5 runs (16 atoms, 256 k-points, spin-polarised): from 48 s (bands at 185 k-points) to 99 s (bands at 468 k-points) on 16 vCPUs (Intel Xeon), summing to 5.5 min.", "BoltzTraP2, band interpolation and Boltzmann transport, 3 runs (16 atoms, 10 bands): from 3 s (74 irreducible k-points) to 3 s (468 irreducible k-points) on 4 vCPUs (AMD EPYC), summing to 9 s.", "Together these used 89 vCPU-minutes."]}}